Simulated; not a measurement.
{"formula": "ScIr", "space_group": "Pm-3m", "property": "relaxed structure and ground state", "method": {"name": "r²SCANh", "program": "dft", "in_general": "The crystal is relaxed with density functional theory in a plane-wave PAW code, using r²SCANh, a hybrid of r²SCAN with a tenth of exact exchange, with spin. DFT starts from a learned potential's guess (PET-MAD or PET-OMat) where that lies near the starting structure, and from the starting structure too where the guess goes far. A few collinear magnetic orders are tried wherever a moment survives, and the relaxation keeps the starting symmetry unless such an order lowers it. All this is at 0 K, for perfectly ordered crystals, without zero-point energy, spin–orbit coupling, a Hubbard U or long-range dispersion forces. Here r²SCAN relaxes each crystal first and searches its magnetic orders. r²SCANh then relaxes it again on a coarser k-mesh, and its energy is corrected to the usual mesh by the change that r²SCAN shows between the two. That leaves an error of about 2 meV per atom in an insulator, and up to 20 in a metal. Where both functionals give a crystal no moments and a gap of over 0.15 eV, and r²SCAN shows that the coarser mesh displaces its structure, that is corrected in the same way."}, "notes": ["r²SCANh began from r²SCAN's result, and ran on a coarser k-mesh. Its energy is corrected to the usual mesh by the change that r²SCAN shows between the two, which in a metal leaves it uncertain by 5 to 20 meV per atom."], "structure": {"cell": {"a": 3.206}, "sites": [["Sc", "1a", 0, 0, 0], ["Ir", "1b", 0.5, 0.5, 0.5]], "relaxed_in": "r²SCANh", "starting_structure": "a measured one from the Crystallography Open Database", "before_relaxation": {"space_group": "Pm-3m", "cell": {"a": 3.206}, "sites": [["Sc", "1a", 0, 0, 0], ["Ir", "1b", 0.5, 0.5, 0.5]]}}, "values": {"volume_Å3_per_atom": 16.47, "density_g_per_cm3": 11.95, "formation_energy_eV_per_atom": -1.201, "band_gap_eV": 0.0, "magnetic_order": "none"}, "measured": ["Measured at an unlisted temperature: a = 3.206 Å (Transactions of the Metallurgical Society of AIME 224, 1082, 1962; COD 1537629). The relaxed volume is the same."], "notes_on_the_results": {"notes": ["Relaxed ScIr: space group Pm-3m, 2 atoms in the primitive cell, 16.47 Å³ per atom, 11.95 g/cm³", "Neighbours: Sc has 8 Ir at 2.78 Å and 6 Sc at 3.21 Å. Ir has 8 Sc at 2.78 Å and 6 Ir at 3.21 Å.", "Formation energy: −1.201 eV per atom, from hcp Sc (space group P6_3/mmc, ferromagnetic in the lowest state that our search found in r²SCANh, unlike the real metal; the moments lower it by about 75 meV per atom) and fcc Ir (space group Fm-3m).", "Magnetism: no moments. No lower state with moments came from a search in r²SCAN, or from a start with high spins in r²SCANh.", "r²SCAN had relaxed the crystal to 16.57 Å³ per atom.", "Band gap (r²SCANh): none, so it is a metal."]}, "run_times": {"this_calculation": ["r²SCAN single point, 6 runs (2 atoms): from 1 s (1,458 k-points, light settings) to 7 s (1,458 k-points, spin-polarised, light settings) on 4 vCPUs, summing to 17 s.", "r²SCAN relaxation, 2 runs (2 atoms): 5 s (2,916 k-points, 4 steps) and 13 s (6,912 k-points, 2 steps) on 4 vCPUs (AMD EPYC).", "r²SCANh single point, 3 runs (2 atoms, 1,372 k-points): from 54 s to 3.0 min (spin-polarised) on 16 vCPUs, summing to 5.0 min.", "r²SCANh relaxation (2 atoms, 1,372 k-points, 4 steps): 1.8 min on 16 vCPUs (AMD EPYC).", "Together these used 1.8 vCPU-hours."]}}